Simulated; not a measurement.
{"formula": "Ba6Nb5S17", "space_group": "P1", "property": "band gap", "method": {"name": "HSE06, without phonons or spin–orbit coupling", "program": "dft", "known_error": "We have no test on such magnets, and in our tests on 44 magnetic insulators of 3d metals HSE06 missed the measured gap by 0.7 eV on average."}, "notes": ["Whether the gap is direct is judged in the zone of the magnetic cell, which is twice as large as the crystal's primitive cell and folds its bands.", "An atomic sphere holds only a third to three quarters of a 4d or 5d ion's spin.", "The remaining notes are on the crystal's structure and ground state.", "r²SCAN+rVV10 can choose the wrong magnetic order, or give one to a crystal that really has none."], "caution": "Some of these results are doubtful; see the notes after them.", "structure": {"cell": {"a": 8.772, "b": 8.949, "c": 8.915, "alpha": 83.53, "beta": 82.62, "gamma": 84.69}, "sites": [["Ba", "1a", 0, 0, 0], ["Ba", "1a", 0.1486, 0.8399, 0.5011], ["Ba", "1a", 0.3308, 0.3667, 0.331], ["Ba", "1a", 0.494, 0.175, 0.8656], ["Ba", "1a", 0.6635, 0.6719, 0.6834], ["Ba", "1a", 0.8201, 0.519, 0.178], ["Nb", "1a", 0.0838, 0.4223, 0.7559], ["Nb", "1a", 0.2454, 0.6074, 0.9166], ["Nb", "1a", 0.4342, 0.7804, 0.118], ["Nb", "1a", 0.7703, 0.0938, 0.3866], ["Nb", "1a", 0.9028, 0.2568, 0.5981], ["S", "1a", 0.0051, 0.1944, 0.3319], ["S", "1a", 0.1616, 0.3425, 0.0069], ["S", "1a", 0.1564, 0.6768, 0.1708], ["S", "1a", 0.1719, 0.173, 0.6564], ["S", "1a", 0.3074, 0.0102, 0.1761], ["S", "1a", 0.3367, 0.8517, 0.8208], ["S", "1a", 0.3368, 0.5097, 0.6668], ["S", "1a", 0.494, 0.6827, 0.3541], ["S", "1a", 0.498, 0.5222, 0.0068], ["S", "1a", 0.643, 0.1889, 0.1839], ["S", "1a", 0.642, 0.3196, 0.519], ["S", "1a", 0.6676, 0.8534, 0.0056], ["S", "1a", 0.8039, 0.0047, 0.6632], ["S", "1a", 0.8262, 0.3257, 0.8549], ["S", "1a", 0.8303, 0.8468, 0.3404], ["S", "1a", 0.9847, 0.6752, 0.8395], ["S", "1a", 0.9811, 0.5141, 0.5091]], "relaxed_in": "r²SCAN+rVV10", "starting_structure": "a calculated one from the Materials Project"}, "values": {"band_gap_eV": 0.53, "gap_type": "indirect", "least_direct_gap_eV": 0.63, "sizes_of_the_largest_moments_within_atomic_spheres_μB": {"Nb": 0.26}}, "ground_state": {"method": "r²SCAN+rVV10", "program": "dft", "energy_above_hull_meV_per_atom": 24, "band_gap_eV": 0.15, "magnetic_order": "antiferromagnetic", "kind_of_order_is_decided_in_this_method": false}, "notes_on_the_results": {"notes": ["HSE06 can hold up moments and open a false gap in a compound of a 4d or 5d metal that is really a metal, as many ruthenates and molybdates are."]}, "run_times": {"this_property": ["HSE06 single point with band energies, 2 runs (56 atoms, 4 k-points, spin-polarised): 5.9 min (bands at 7 k-points) and 8.8 min (bands at 9 k-points) on 32 vCPUs (AMD EPYC).", "PBEsol+U single point, 2 runs (56 atoms, 4 k-points, spin-polarised): 16 to 17 s each on 16 vCPUs (AMD EPYC).", "PBEsol+U search for the lowest filling of the orbitals (56 atoms, 4 k-points, spin-polarised, light settings): 5.0 min on 16 vCPUs (AMD EPYC).", "HSE06 single point with band energies (56 atoms, 4 k-points, bands at 9 k-points, spin-polarised): 91 min on 32 vCPUs (AMD EPYC).", "Together these used 58 vCPU-hours."]}}